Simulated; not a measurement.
{"material": "amorphous Hf₃₅Al₃₃Si₃₂ oxide", "family": "amorphous high-κ oxides", "design": {"base": "Al", "second": "Hf", "second_percent": 35, "third": "Si", "third_percent": 32, "fourth": null, "fourth_percent": 0, "nitrogen": 0}, "nominal_atomic_percent": {"Al": 11.64, "Hf": 12.35, "O": 64.73, "Si": 11.29}, "method": "One cell of this glass, which learned potentials quenched from the melt and DFT then relaxed. One cell's values scatter about the glass's. Springs kept the hot anions from pairing. So fast a quench leaves more disorder than a real glass has, and the composition may really crystallise or unmix. VASP then calculated the cells in r²SCAN+rVV10 at one k-point, without spin. A cell counts as relaxed if no force is over 0.15 eV/Å. A learned potential proposes how the ions follow a strain or a field, and directions in which it slides are pinned. That can leave one cell's modulus a fifth too high. The moduli are Voigt's averages, an upper bound. Neighbours are counted within 1.32 times the cation's usual distance to its three nearest anions, and their means are over the cations. The mean bond length averages each kind of bond's median. The formation energy is from the elements' crystals and molecules, whose runs had their own cutoff and k-meshes, with no correction. The electrons' responses are plain r²SCAN's. The spectrum is of independent electrons on a finer mesh, with the empty bands raised by HSE06's shift. Tauc's line is fitted where α is 30,000 to 200,000 per cm, and no gap is given where it ends well below the cells' lowest transitions. The index is at 633 nm, from ε∞ in a finite field, with that spectrum's dispersion.", "check_against_measurements": {"summary": "Against measurements on dense films and bulk glasses of oxides and oxynitrides, this method's mean error, and its root-mean-square error in a change, were: density 1% low and 5% (45 cases); Young's modulus 18% low and 21% (29 cases); index 1% high and 3% (34 cases); dielectric constant κ 3% low and 37% (76 cases); Tauc gap 13% low and 23% (31 cases, and 1 with no value). Over amorphous materials of all sorts, they were 1% high and 2% for 50 bond lengths, and 1% high and 13% for 53 coordination numbers. No formation energy or thermal conductivity was compared.", "properties": {"density": {"bar": "met", "least_change_taken_as_resolved": "12%"}, "Young's modulus": {"bar": "missed, with an error in a change of 21% (23% among films), against a bar of 11% and 64% for predicting no change", "least_change_taken_as_resolved": "26%"}, "refractive index": {"bar": "missed, with an error in a change of 4.1% among films, against a bar of 3.5% and 19% for predicting no change", "least_change_taken_as_resolved": "7%"}, "dielectric constant κ": {"bar": "missed, with an error in a change of 37% (45% among films), against a bar of 15% and 90% for predicting no change", "least_change_taken_as_resolved": "57%"}, "Tauc gap": {"bar": "missed, with an error in a change of 23%, against a bar of 9% and 39% for predicting no change", "least_change_taken_as_resolved": "26%"}, "mean bond length": {"bar": "missed, with an error in a change of 2.7% among films, against a bar of 2% and 22% for predicting no change", "least_change_taken_as_resolved": "4%"}, "mean coordination number": {"bar": "missed, with an error in a change of 13% (15% among films), against a bar of 10% and 69% for predicting no change", "least_change_taken_as_resolved": "17%"}}}, "atoms_in_the_cell": {"Al": 12, "Hf": 12, "O": 64, "Si": 11}, "density_g_per_cm3": 5.238, "youngs_modulus_gpa": 116.968, "mean_coordination": 4.971, "mean_bond_length_angstrom": 1.881, "formation_energy_ev_per_atom": -3.283, "static_dielectric_constant": 9.201, "refractive_index": 1.769, "tauc_gap_ev": 5.931, "bulk_modulus_gpa": 82.947, "shear_modulus_gpa": 46.233, "electronic_dielectric_constant": 3.069, "hse06_gap_between_levels_at_gamma_ev": 5.646, "failures": [], "structure_from_the_learned_potential": {"cubic_cell_side_angstrom": 10.667, "positions_angstrom": {"Al": [[6.978, 5.997, 7.158], [4.748, 3.393, 10.599], [2.777, 3.245, 7.931], [4.363, 5.231, 6.897], [3.378, 8.909, 10.572], [10.467, 8.215, 3.463], [0.134, 5.002, 2.635], [9.89, 6.46, 8.408], [0.659, 6.519, 0.174], [2.383, 6.797, 8.248], [8.301, 6.689, 3.066], [7.801, 9.935, 2.711]], "Hf": [[9.124, 4.061, 5.858], [7.844, 5.509, 10.379], [0.78, 9.965, 0.497], [2.727, 8.979, 2.801], [7.705, 3.762, 2.982], [0.777, 1.513, 6.004], [9.996, 2.361, 9.097], [1.861, 3.224, 0.378], [5.922, 8.047, 5.17], [10.458, 1.675, 3.026], [5.288, 6.429, 1.953], [6.147, 2.535, 6.154]], "O": [[7.545, 2.861, 4.717], [7.289, 4.246, 6.801], [2.162, 9.653, 9.295], [6.484, 7.116, 3.403], [4.48, 3.451, 6.917], [10.163, 6.616, 2.617], [7.624, 5.601, 1.763], [3.718, 3.13, 1.458], [9.978, 8.351, 5.104], [9.756, 3.599, 2.416], [0.632, 9.499, 2.52], [8.933, 0.532, 2.945], [5.824, 9.331, 6.72], [5.163, 0.717, 2.1], [3.622, 5.564, 2.668], [8.554, 5.283, 4.238], [0.713, 10.398, 6.964], [5.827, 1.68, 10.483], [8.324, 1.222, 9.991], [9.794, 2.356, 7.207], [1.612, 7.656, 4.058], [6.418, 3.896, 10.274], [3.666, 10.291, 3.87], [7.102, 10.204, 0.915], [8.697, 3.57, 10.098], [8.034, 6.212, 8.545], [9.801, 8.058, 7.755], [0.932, 6.518, 9.086], [2.965, 5.145, 7.994], [2.25, 1.453, 7.739], [6.337, 9.841, 3.788], [9.472, 9.568, 0.101], [4.808, 9.919, 10.342], [0.959, 3.436, 9.288], [2.694, 10.151, 1.131], [5.542, 6.213, 5.996], [4.29, 5.205, 0.076], [1.492, 8.011, 0.566], [4.003, 7.852, 4.515], [3.688, 7.436, 9.419], [8.641, 8.44, 2.878], [5.296, 1.47, 4.723], [1.128, 4.997, 1.091], [3.035, 5.572, 5.431], [7.514, 2.437, 1.545], [2.465, 7.646, 6.736], [6.13, 6.833, 10.643], [0.377, 0.64, 9.446], [5.674, 4.233, 2.816], [6.708, 1.121, 7.373], [10.142, 2.603, 4.82], [3.314, 3.351, 4.054], [3.38, 2.919, 9.629], [10.011, 5.239, 7.103], [5.47, 5.787, 8.321], [7.732, 7.396, 6.151], [0.83, 1.716, 1.172], [1.851, 3.343, 6.239], [9.63, 6.319, 10.43], [4.091, 8.012, 1.554], [1.205, 0.936, 4.213], [8.355, 9.909, 6.503], [7.369, 9.724, 8.938], [1.01, 4.685, 4.075]], "Si": [[2.244, 4.214, 4.928], [4.868, 6.321, 9.717], [4.069, 4.022, 2.8], [1.493, 0.096, 8.319], [7.019, 10.196, 7.388], [5.095, 0.3, 3.673], [5.56, 0.255, 0.615], [9.078, 8.432, 6.395], [2.677, 7.215, 5.216], [7.376, 2.535, 10.625], [8.146, 10.238, 10.24]]}}, "structure_relaxed_by_dft": {"cubic_cell_side_angstrom": 10.639, "positions_angstrom": {"Al": [[6.964, 5.985, 7.133], [4.749, 3.37, 10.57], [2.727, 3.244, 7.931], [4.348, 5.216, 6.876], [3.357, 8.868, 10.567], [10.43, 8.211, 3.436], [0.127, 4.984, 2.621], [9.871, 6.448, 8.401], [0.671, 6.525, 0.206], [2.377, 6.792, 8.238], [8.28, 6.672, 3.055], [7.77, 9.911, 2.708]], "Hf": [[9.121, 4.046, 5.841], [7.83, 5.501, 10.352], [0.788, 9.994, 0.485], [2.703, 8.964, 2.79], [7.686, 3.749, 2.979], [0.79, 1.496, 5.974], [9.974, 2.357, 9.057], [1.868, 3.208, 0.363], [5.901, 8.031, 5.155], [10.442, 1.649, 3.011], [5.275, 6.407, 1.95], [6.132, 2.54, 6.156]], "O": [[7.54, 2.857, 4.722], [7.288, 4.237, 6.795], [2.143, 9.617, 9.281], [6.477, 7.094, 3.4], [4.454, 3.441, 6.888], [10.145, 6.605, 2.587], [7.6, 5.574, 1.763], [3.703, 3.11, 1.452], [9.946, 8.335, 5.082], [9.744, 3.57, 2.397], [0.609, 9.511, 2.51], [8.89, 0.541, 2.944], [5.783, 9.31, 6.708], [5.149, 0.721, 2.099], [3.598, 5.549, 2.662], [8.553, 5.271, 4.22], [0.708, 10.346, 6.918], [5.81, 1.671, 10.455], [8.314, 1.209, 9.958], [9.758, 2.348, 7.173], [1.588, 7.641, 4.041], [6.411, 3.88, 10.211], [3.649, 10.264, 3.878], [7.086, 10.177, 0.918], [8.694, 3.564, 10.069], [8.018, 6.203, 8.523], [9.779, 8.049, 7.746], [0.934, 6.519, 9.089], [2.957, 5.139, 7.986], [2.246, 1.431, 7.706], [6.314, 9.815, 3.79], [9.462, 9.526, 0.104], [4.791, 9.874, 10.316], [0.996, 3.413, 9.218], [2.699, 10.151, 1.136], [5.527, 6.188, 5.969], [4.297, 5.184, 0.091], [1.538, 8.001, 0.609], [3.987, 7.828, 4.498], [3.674, 7.411, 9.411], [8.617, 8.419, 2.857], [5.286, 1.489, 4.713], [1.133, 4.972, 1.083], [3.017, 5.561, 5.419], [7.494, 2.436, 1.535], [2.452, 7.635, 6.724], [6.12, 6.826, 10.624], [0.359, 0.629, 9.387], [5.655, 4.219, 2.818], [6.679, 1.128, 7.383], [10.121, 2.575, 4.792], [3.282, 3.338, 4.047], [3.384, 2.903, 9.6], [10.003, 5.233, 7.094], [5.458, 5.783, 8.294], [7.708, 7.383, 6.137], [0.82, 1.68, 1.124], [1.822, 3.34, 6.24], [9.617, 6.301, 10.42], [4.088, 8.0, 1.564], [1.257, 0.956, 4.178], [8.32, 9.894, 6.486], [7.344, 9.68, 8.919], [0.98, 4.678, 4.076]], "Si": [[2.218, 4.205, 4.926], [4.861, 6.306, 9.695], [4.048, 4.005, 2.796], [1.488, 0.07, 8.276], [6.981, 10.172, 7.378], [5.072, 0.307, 3.675], [5.537, 0.245, 0.614], [9.056, 8.421, 6.382], [2.656, 7.203, 5.2], [7.37, 2.524, 10.585], [8.132, 10.195, 10.215]]}}, "run_times": ["melt and quench on the learned potential PET-MAD-S 1.6 (with VASP's single points, to correct its pressure), 6 runs (97 to 102 atoms): 6,036 to 8,901 s each on 4 vCPUs (AMD EPYC, Intel Xeon).", "r²SCAN+rVV10 relaxation in VASP, 6 runs (97 to 102 atoms): 302 to 494 s each on 16 vCPUs (AMD EPYC).", "r²SCAN response to a field in VASP, 4 runs (99 to 102 atoms): 877 to 3,135 s each on 16 vCPUs (AMD EPYC, Intel Xeon).", "r²SCAN+rVV10 force constants in VASP, 4 runs (99 to 102 atoms): 742 to 1,096 s each on 16 vCPUs (AMD EPYC, Intel Xeon).", "r²SCAN+rVV10 elastic constants in VASP, 6 runs (97 to 102 atoms): 700 to 2,122 s each on 16 vCPUs (AMD EPYC, Intel Xeon).", "HSE06 levels in VASP, 4 runs (99 to 102 atoms): 126 to 206 s each on 16 vCPUs (AMD EPYC, Intel Xeon).", "r²SCAN optical spectrum in VASP, 4 runs (99 to 102 atoms): 424 to 728 s each on 16 vCPUs (AMD EPYC, Intel Xeon).", "r²SCAN response to a field in VASP (again, by damped steps, as the Born charges had missed their sum rule) (102 atoms): 994 s on 16 vCPUs (Intel Xeon)."]}